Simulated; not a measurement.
{"material": "amorphous Zn₅₆Ga₂₉Zr₁₅ oxide", "family": "amorphous oxide semiconductors", "design": {"base": "Zn", "second": "Zr", "second_percent": 15, "third": "Ga", "third_percent": 29, "fourth": null, "fourth_percent": 0}, "nominal_atomic_percent": {"Ga": 12.64, "O": 56.43, "Zn": 24.4, "Zr": 6.54}, "method": "One cell of this glass, which learned potentials quenched from the melt and DFT then relaxed. One cell's values scatter about the glass's. Springs kept the hot anions from pairing. So fast a quench leaves more disorder than a real glass has, and the composition may really crystallise or unmix. VASP then calculated the cells in r²SCAN+rVV10 at one k-point, without spin. A cell counts as relaxed if no force is over 0.15 eV/Å. A learned potential proposes how the ions follow a strain or a field, and directions in which it slides are pinned. That can leave one cell's modulus a fifth too high. The moduli are Voigt's averages, an upper bound. Neighbours are counted within 1.32 times the cation's usual distance to its three nearest anions, and their means are over the cations. The mean bond length averages each kind of bond's median. The formation energy is from the elements' crystals and molecules, whose runs had their own cutoff and k-meshes, with no correction. The electrons' responses are plain r²SCAN's. ε∞ is from our DFT code, by perturbation theory on a 3×3×3 mesh, with the cells as VASP had relaxed them. The ions' part of κ is VASP's, with Born charges from a finite field at one k-point. The spectrum is VASP's, of independent electrons on a 3×3×3 mesh, with the empty bands raised by HSE06's shift. Tauc's line is fitted where α is 30,000 to 200,000 per cm, and no gap is given where it ends well below the cells' lowest transitions. The index is at 633 nm, from our DFT code's ε∞, with that spectrum's dispersion.", "check_against_measurements": {"summary": "Against measurements on dense films and bulk glasses of oxides and oxynitrides, this method's mean error, and its root-mean-square error in a change, were: density 1% low and 5% (45 cases); Young's modulus 18% low and 21% (29 cases); index 1% high and 3% (34 cases); dielectric constant κ 3% low and 37% (76 cases); Tauc gap 13% low and 23% (31 cases, and 1 with no value). Over amorphous materials of all sorts, they were 1% high and 2% for 50 bond lengths, and 1% high and 13% for 53 coordination numbers. No formation energy or thermal conductivity was compared. Those cases had ε∞ from VASP's finite field at one k-point, so the index and κ with our DFT code's ε∞ haven't been compared with measurements.", "properties": {"density": {"bar": "met", "least_change_taken_as_resolved": "12%"}, "Young's modulus": {"bar": "missed, with an error in a change of 21% (23% among films), against a bar of 11% and 64% for predicting no change", "least_change_taken_as_resolved": "26%"}, "refractive index": {"bar": "missed, with an error in a change of 4.1% among films, against a bar of 3.5% and 19% for predicting no change", "least_change_taken_as_resolved": "7%"}, "dielectric constant κ": {"bar": "missed, with an error in a change of 37% (45% among films), against a bar of 15% and 90% for predicting no change", "least_change_taken_as_resolved": "57%"}, "mean bond length": {"bar": "missed, with an error in a change of 2.7% among films, against a bar of 2% and 22% for predicting no change", "least_change_taken_as_resolved": "4%"}, "mean coordination number": {"bar": "missed, with an error in a change of 13% (15% among films), against a bar of 10% and 69% for predicting no change", "least_change_taken_as_resolved": "17%"}}}, "atoms_in_the_cell": {"Ga": 12, "O": 57, "Zn": 25, "Zr": 7}, "density_g_per_cm3": 5.529, "youngs_modulus_gpa": 112.006, "mean_coordination": 4.75, "mean_bond_length_angstrom": 2.008, "formation_energy_ev_per_atom": -2.105, "static_dielectric_constant": 14.829, "refractive_index": 2.054, "bulk_modulus_gpa": 111.19, "shear_modulus_gpa": 42.041, "electronic_dielectric_constant": 4.075, "hse06_gap_between_levels_at_gamma_ev": 3.348, "failures": [], "structure_from_the_learned_potential": {"cubic_cell_side_angstrom": 10.702, "positions_angstrom": {"Ga": [[7.708, 8.795, 10.6], [4.623, 1.494, 3.367], [9.04, 7.488, 7.911], [1.105, 0.595, 3.552], [6.709, 10.645, 5.215], [2.519, 3.344, 4.946], [5.742, 0.48, 0.408], [4.15, 5.163, 3.275], [3.162, 10.123, 1.474], [8.246, 2.292, 10.001], [0.923, 6.903, 8.984], [9.875, 3.37, 4.53]], "O": [[9.345, 5.851, 6.981], [8.954, 1.244, 8.554], [8.743, 5.407, 1.37], [1.859, 6.083, 7.543], [3.871, 5.531, 1.477], [0.923, 0.612, 9.637], [1.324, 10.667, 1.778], [2.347, 4.7, 3.7], [8.226, 10.557, 6.288], [9.115, 1.688, 0.838], [8.735, 7.526, 3.813], [2.73, 9.332, 6.05], [4.297, 6.714, 4.391], [9.941, 5.121, 3.957], [8.99, 3.071, 6.205], [7.086, 7.063, 10.435], [6.704, 1.142, 9.713], [0.3, 9.795, 4.338], [6.061, 4.779, 2.822], [1.336, 3.069, 8.446], [3.386, 0.917, 7.782], [6.93, 5.377, 5.272], [7.372, 7.926, 7.278], [1.29, 8.405, 10.135], [3.582, 8.368, 1.665], [3.861, 0.441, 0.098], [0.333, 0.689, 6.627], [2.402, 1.473, 4.504], [4.266, 6.958, 9.971], [8.097, 3.344, 3.576], [0.739, 3.598, 5.732], [5.745, 0.002, 6.912], [4.639, 7.599, 7.007], [9.759, 6.636, 9.521], [9.119, 8.718, 1.251], [8.83, 9.288, 9.183], [9.352, 3.708, 9.218], [10.304, 1.707, 3.705], [3.823, 3.499, 9.48], [5.747, 1.712, 1.832], [6.986, 3.681, 10.482], [6.673, 9.777, 1.157], [6.138, 9.281, 9.304], [4.295, 3.267, 3.795], [6.517, 7.265, 2.454], [1.112, 7.065, 5.051], [6.153, 8.984, 4.504], [7.989, 0.077, 3.667], [6.637, 5.452, 8.421], [0.051, 8.296, 7.662], [3.609, 3.476, 6.422], [1.615, 2.839, 0.434], [1.474, 5.624, 10.356], [0.68, 7.279, 2.057], [3.988, 10.523, 3.064], [6.419, 3.019, 7.355], [5.788, 1.518, 4.834]], "Zn": [[2.756, 4.388, 7.872], [0.364, 4.067, 10.023], [0.948, 5.798, 3.3], [0.884, 8.839, 6.047], [10.578, 7.993, 3.741], [4.903, 1.968, 6.738], [4.273, 9.57, 7.13], [5.357, 6.843, 0.962], [0.371, 5.58, 6.148], [0.079, 9.76, 8.983], [5.667, 3.722, 9.007], [6.231, 3.517, 1.474], [0.373, 9.039, 1.055], [0.274, 1.427, 0.636], [8.42, 1.659, 2.622], [6.139, 7.275, 5.635], [6.282, 3.464, 4.463], [4.504, 8.437, 3.425], [9.948, 6.769, 0.808], [2.651, 7.125, 0.477], [8.111, 5.329, 10.132], [2.239, 0.551, 6.254], [9.621, 0.297, 5.134], [2.923, 4.325, 0.381], [3.007, 7.133, 5.894]], "Zr": [[7.615, 8.907, 2.848], [7.976, 5.626, 3.178], [7.424, 10.515, 8.17], [2.646, 1.674, 9.477], [7.724, 4.579, 6.92], [10.368, 2.32, 7.538], [5.746, 7.33, 8.731]]}}, "structure_relaxed_by_dft": {"cubic_cell_side_angstrom": 10.649, "positions_angstrom": {"Ga": [[7.697, 8.754, 10.354], [4.647, 1.639, 3.238], [9.094, 7.472, 7.89], [1.093, 0.546, 3.569], [6.61, 10.642, 5.088], [2.508, 3.258, 4.977], [5.693, 0.481, 0.45], [4.201, 5.142, 3.422], [3.138, 9.995, 1.569], [8.203, 2.335, 9.918], [1.097, 6.921, 8.917], [9.832, 3.351, 4.436]], "O": [[9.45, 5.716, 7.079], [8.922, 1.267, 8.481], [8.896, 5.414, 1.34], [1.947, 5.965, 7.457], [3.632, 5.514, 1.691], [0.76, 0.374, 9.862], [1.335, 10.586, 1.822], [2.533, 5.046, 4.439], [8.083, 10.461, 6.234], [8.999, 1.642, 0.785], [8.79, 7.548, 3.646], [2.906, 9.389, 5.597], [4.485, 6.733, 4.477], [10.029, 5.125, 3.955], [8.812, 3.199, 6.055], [7.23, 6.997, 10.067], [6.582, 1.241, 9.694], [0.269, 9.742, 4.391], [6.015, 4.653, 2.942], [1.298, 2.886, 8.433], [3.089, 0.434, 7.972], [7.039, 5.286, 5.174], [7.356, 7.197, 7.17], [1.552, 8.27, 10.144], [3.562, 8.285, 2.019], [3.831, 0.381, 0.183], [0.212, 0.707, 6.732], [2.295, 1.422, 4.608], [4.275, 7.011, 10.181], [8.206, 3.386, 3.33], [0.7, 3.49, 5.735], [5.556, 0.142, 6.745], [4.508, 7.648, 7.05], [9.889, 6.676, 9.487], [9.141, 8.796, 1.038], [8.687, 9.263, 8.809], [9.333, 3.735, 9.143], [10.234, 1.666, 3.652], [3.776, 3.243, 9.547], [5.891, 1.762, 1.806], [7.011, 3.785, 10.389], [6.609, 9.635, 1.024], [6.132, 9.246, 9.023], [3.802, 3.213, 3.458], [6.653, 7.093, 2.294], [1.098, 7.086, 4.999], [6.106, 8.962, 4.409], [7.911, 0.068, 3.595], [5.959, 5.258, 8.181], [0.18, 8.332, 7.596], [3.566, 3.238, 6.508], [1.566, 2.793, 0.513], [1.642, 5.475, 10.159], [0.821, 7.094, 2.037], [4.039, 10.608, 3.061], [6.632, 2.866, 7.428], [5.841, 1.71, 4.701]], "Zn": [[2.742, 4.247, 7.972], [0.399, 4.048, 10.006], [1.151, 5.745, 3.348], [1.117, 8.74, 5.98], [0.013, 8.026, 3.558], [5.051, 2.076, 6.609], [4.115, 9.53, 7.195], [5.069, 7.033, 1.272], [0.376, 5.558, 6.014], [10.413, 10.205, 8.351], [5.599, 3.493, 8.987], [6.251, 3.623, 1.418], [0.281, 9.404, 0.373], [0.213, 1.501, 0.855], [8.279, 1.614, 2.533], [6.061, 7.268, 5.61], [6.645, 3.441, 4.506], [4.052, 8.731, 3.998], [10.015, 6.918, 0.799], [2.475, 7.053, 0.77], [8.256, 5.349, 10.145], [2.176, 0.561, 6.298], [9.515, 0.246, 5.105], [2.98, 4.248, 0.437], [3.033, 6.683, 5.866]], "Zr": [[7.533, 8.839, 2.762], [8.047, 5.622, 3.105], [7.201, 0.05, 8.065], [2.501, 1.482, 9.544], [7.61, 4.819, 6.995], [10.213, 2.54, 7.408], [5.587, 7.183, 8.741]]}}, "run_times": ["r²SCAN response to a field in our DFT code, 4 runs (99 to 103 atoms): 27 to 31 s each on one H100."]}